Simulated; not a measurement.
{"formula": "Y2PdAl", "space_group": "P4/mmm", "property": "relaxed structure and formation energy", "method": {"name": "r²SCAN", "program": "dft", "known_error": "On alloys and other crystals with few anions or none in our tests, it missed measured formation enthalpies by 0.05 eV per atom and volumes by 1.5% on average. Its competing phases and elements may have used any of our builds. Put on one zero, their energies agreed within 0.13 meV per atom in nine of ten, but about one magnetic run in fifty ended in another state."}, "notes": ["A learned potential took the relaxation's first steps, and DFT finished it. No distortion of lower symmetry was looked for, except any that an order of spins or orbitals brings, so the crystal may be unstable against one.", "The hull is built from a list of measured and predicted phases of these elements, in the same method. Most of those were relaxed by a learned potential and then loosely by DFT, which in a few left the potential's cell as it was.", "In our tests the cohesive energies of 22 transition metals missed by 0.4 eV per atom on average, and a compound carries its elements' errors in proportion.", "The states at the Fermi level are averaged over about 0.1 eV.", "The formation energy is relative to hcp Y (ferromagnetic in r²SCAN, unlike the real metal; the moments lower that metal by about 40 meV per Y atom), fcc Pd (ferromagnetic in r²SCAN, unlike the real metal; the moments lower that metal by about 10 meV per Pd atom) and fcc Al.", "Our list of phases has no other structure of this formula, so none was compared."], "structure": {"cell": {"a": 3.55, "c": 7.144}, "sites": [["Y", "2g", 0, 0, 0.2379], ["Pd", "1c", 0.5, 0.5, 0], ["Al", "1d", 0.5, 0.5, 0.5]], "relaxed_in": "r²SCAN", "before_relaxation": {"source": "a calculated one, made by putting other elements into a structure from the Materials Project or the Crystallography Open Database and relaxing it with the learned potential PET-OMat", "space_group": "P4/mmm", "cell": {"a": 3.555, "c": 7.17}, "sites": [["Y", "2g", 0, 0, 0.2403], ["Pd", "1c", 0.5, 0.5, 0], ["Al", "1d", 0.5, 0.5, 0.5]]}}, "values": {"formation_energy_eV_per_atom": -0.66, "energy_above_hull_meV_per_atom": 45, "cohesive_energy_eV_per_atom": 4.64, "band_gap_eV": 0.0, "states_at_fermi_level_per_eV_per_atom": 0.49, "unenhanced_sommerfeld_coefficient_mJ_per_K2_per_mol_of_atoms": 1.15, "density_g_per_cm3": 5.74, "volume_Å3_per_atom": 22.51, "magnetic_order": "none", "dimensions_of_bonding": 3, "is_polar": false, "nearest_neighbours_Å": {"Y–Pd": 3.03, "Y–Al": 3.13}, "neighbours": {"Y": "4 Pd at 3.03 Å, 4 Al at 3.13 Å and 5 Y (1 at 3.40 and 4 at 3.55 Å)", "Pd": "8 Y at 3.03 Å and 4 Pd at 3.55 Å", "Al": "8 Y at 3.13 Å"}, "shortest_distances_of_other_pairs_Å": {"Al–Al": 3.55, "Pd–Al": 3.57}, "lowest_mixture_of_other_formulas": [{"formula": "Y4PdAl", "space_group": "F-43m", "share_of_atoms": 0.5, "formation_energy_eV_per_atom": -0.494, "structure_is_by_analogy": true}, {"formula": "YPdAl", "space_group": "Pnma", "share_of_atoms": 0.5, "formation_energy_eV_per_atom": -0.916, "structure_is_from": "the Materials Project"}], "energy_above_that_mixture_meV_per_atom": 45}, "notes_on_the_results": {"notes": ["The relaxed crystal is itself among the listed phases, one from Alexandria.", "No lower state came from starting with parallel or opposed spins."]}, "run_times": {"relaxation_and_ground_state": ["The learned potential PET-MAD, first guess at the structure, which DFT may not use (4 atoms): 10 s on 4 vCPUs (AMD EPYC).", "r²SCAN single point, 11 runs: from 5 s (4 atoms, 392 k-points, light settings) to 16 s (8 atoms, 192 k-points, spin-polarised, light settings) on 4 vCPUs (AMD EPYC), summing to 99 s.", "r²SCAN relaxation (4 atoms, 432 k-points, 5 steps): 12 s on 4 vCPUs (AMD EPYC).", "r²SCAN relaxation (4 atoms, 2,366 k-points, 5 steps): 13 s on 16 vCPUs (AMD EPYC).", "r²SCAN single point with band energies (4 atoms, 486 k-points, bands at 234 k-points): 13 s on 4 vCPUs (AMD EPYC).", "Together these used 12 vCPU-minutes."]}}